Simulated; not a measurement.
{"formula": "Hg2Mo2O7", "space_group": "P-1", "property": "effective masses", "method": {"name": "r²SCAN without spin–orbit coupling or phonons, as the bare bands' conductivity masses, averaged over each edge's carriers at 300 K", "program": "The DFT code and BoltzTraP2 26.3.1", "known_error": "In our tests against HSE06 with spin–orbit coupling, r²SCAN's mean masses were 8% off for the electrons of 12 semiconductors and 13% off for the holes of nine, which were mostly too light."}, "notes": ["A carrier's mass is the harmonic mean over directions.", "The distance to the next band is the least at one k-point, among the states within 0.1 eV of the edge.", "Coordinates of k are in the reciprocal axes of the conventional cell.", "The remaining notes are on the crystal's structure and ground state.", "The gap in r²SCAN is typically 20 to 30% too narrow, by our tests."], "caution": "Some of these results are doubtful; see the notes after them.", "structure": {"cell": {"a": 7.075, "b": 7.173, "c": 8.173, "alpha": 64.68, "beta": 66.87, "gamma": 67.11}, "sites": [["Hg", "2i", 0.1259, 0.3249, 0.3792], ["Hg", "2i", 0.3172, 0.173, 0.6335], ["Mo", "2i", 0.2004, 0.6219, 0.8787], ["Mo", "2i", 0.3098, 0.8728, 0.1367], ["O", "2i", 0.0344, 0.5, 0.8364], ["O", "2i", 0.0963, 0.0955, 0.1646], ["O", "2i", 0.2031, 0.7855, 0.0094], ["O", "2i", 0.2685, 0.6836, 0.3548], ["O", "2i", 0.3234, 0.7524, 0.6536], ["O", "2i", 0.3991, 0.3923, 0.9458], ["O", "2i", 0.4692, 0.0455, 0.8487]], "relaxed_in": "r²SCAN", "starting_structure": "a calculated one from the Materials Project"}, "values": {"electron_mass_mₑ": 1.0, "electron_masses_by_direction_mₑ": {"at 11° from [110]": 0.52, "at 5° from [1−10]": 1.6, "at 11° from the normal to the ab plane": 2.8}, "electron_density_of_states_mass_mₑ": 1.3, "effective_density_of_conduction_states_at_300_K_per_cm3": 3.6e+19, "conduction_bottom_at": "zone-boundary point k = (0.5, 0.5, 0)", "distance_to_the_next_conduction_band_eV": 0.35, "hole_mass_mₑ": 2.2, "hole_masses_by_direction_mₑ": {"at 16° from [1−10]": 1.0, "at 15° from [10−1]": 3.2, "at 12° from [111]": 11}, "hole_density_of_states_mass_mₑ": 3.8, "effective_density_of_valence_states_at_300_K_per_cm3": 1.9e+20, "valence_top_at": "near k = (0.25, 0.25, −0.18)", "distance_to_the_next_valence_band_eV": 0.06}, "ground_state": {"method": "r²SCAN", "program": "dft", "energy_above_hull_meV_per_atom": 0, "magnetic_order": "none"}, "notes_on_the_results": {"notes": ["HSE06 puts the valence top at zone-boundary point k = (0.5, 0.5, 0), so the holes' masses may differ from these."]}, "run_times": {"this_property": ["r²SCAN single point with band energies, 5 runs (22 atoms, 36 k-points): from 18 s (bands at 92 k-points) to 34 s (bands at 320 k-points) on 16 vCPUs (AMD EPYC), summing to 2.3 min.", "BoltzTraP2, band interpolation and Boltzmann transport (22 atoms, 5 bands, 609 irreducible k-points): 7 s on 4 vCPUs (Intel Xeon).", "Together these used 37 vCPU-minutes."]}}